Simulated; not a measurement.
{"formula": "Cu2Au2Sn", "space_group": "P4/mbm", "property": "plasma frequency and Fermi velocity", "method": {"name": "r²SCAN", "program": "The DFT code and BoltzTraP2 26.3.1", "known_error": "In our tests on 28 metals, its plasma frequencies missed the measured ones by 13% in the median and were mostly too high, most of all in the magnets Fe and FeSn, at 1.7 and 2.6 times the measured."}, "notes": ["BoltzTraP2 interpolated the bands from 812 irreducible k-points. The sums over the Fermi surface are at 300 K, without spin–orbit coupling. The plasma frequency is Drude's, unscreened. All electrons are taken to have one mean free path λ, which isn't calculated. Correlations that make electrons heavier are left out."], "values": {"plasma_frequency_eV": 6.59, "rms_fermi_velocity_1e5_m_per_s": 9.79, "resistivity_times_mean_free_path_1e-16_ohm_m2": 11.7, "lowest_plasma_frequency_eV": 6.42, "highest_plasma_frequency_eV": 6.67, "resistivity_times_mean_free_path_along_best_axis_1e-16_ohm_m2": 11.5, "resistivity_times_mean_free_path_along_worst_axis_1e-16_ohm_m2": 12.0}, "structure": {"cell": {"a": 7.413, "c": 3.046}, "sites": [["Cu", "4g", 0.1571, 0.6571, 0], ["Au", "4h", 0.3613, 0.8613, 0.5], ["Sn", "2b", 0, 0, 0.5]], "relaxed_in": "r²SCAN", "starting_structure": "a calculated one from the Alexandria database"}, "ground_state": {"method": "r²SCAN", "program": "dft", "energy_above_hull_meV_per_atom": 99, "magnetic_order": "none"}, "notes_on_the_results": {"notes": ["The plasma frequency is 6.67 eV in the ab plane and 6.42 along c, with a root mean square of 6.59. On their own k-mesh, these sums have 0.29 states per eV and atom at the Fermi level.", "The resistivity times λ is 11.5 × 10⁻¹⁶ Ω m² in the ab plane and 12.0 along c, with a harmonic mean of 11.7."]}, "run_times": {"this_property": ["r²SCAN single point with band energies (10 atoms, 256 k-points, bands at 60 k-points): 63 s on 4 vCPUs (Intel Xeon).", "r²SCAN single point with band energies, 6 runs (10 atoms, 256 k-points): from 15 s (bands at 315 k-points) to 44 s (bands at 812 k-points) on 16 vCPUs (Intel Xeon), summing to 3.0 min.", "BoltzTraP2, band interpolation and Boltzmann transport, 4 runs (10 atoms, 7 bands): from 16 s (140 irreducible k-points) to 19 s (315 irreducible k-points) on 4 vCPUs (Intel Xeon), summing to 69 s.", "Together these used 57 vCPU-minutes."]}}